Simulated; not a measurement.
{"formula": "BaTeO3", "space_group": "P2_1/m", "property": "spin–orbit splittings at the band edges", "method": {"name": "r²SCAN with spin–orbit coupling", "program": "dft", "known_error": "In our tests on 11 semiconductors with no atom heavier than tellurium, r²SCAN's split-off energies were typically 5% under the measured ones (in Carrier and Wei, arXiv:cond-mat/0403409), while its gaps are usually too narrow, and its spin splittings have had only one test against measurement (Sakano et al., arXiv:1205.3005)."}, "notes": ["The bands, and so the gap, were made self-consistent with spin–orbit coupling, with no atom moved.", "The crystal has an inversion, which with time reversal keeps every level twofold, so no band's spins are split.", "Coordinates of k are in the reciprocal axes of the conventional cell.", "The remaining notes are on the crystal's structure and ground state.", "The gap in r²SCAN is typically 20 to 30% too narrow, by our tests."], "values": {"r²SCAN_gap_without_the_coupling_eV": 3.15, "r²SCAN_gap_with_the_coupling_eV": 3.14, "valence_top_at": "near k = (0.5, 0.4, −0.5)", "conduction_bottom_at": "near k = (0.45, 0, −0.19)", "valence_spin_splitting_meV": 0, "valence_spin_splitting_coefficient_α_eV_Å": 0, "conduction_spin_splitting_meV": 0, "conduction_spin_splitting_coefficient_α_eV_Å": 0}, "measured": ["Measured: band gap 3.7 eV (powder, diffuse reflectance).", "Measured: optical gap 3.8 eV (from a Tauc plot for direct transitions, at an unstated temperature, by diffuse reflectance, on a powder)."], "structure": {"cell": {"a": 4.636, "b": 5.939, "c": 7.103, "beta": 106.33}, "sites": [["Ba", "2e", 0.1607, 0.25, 0.3108], ["Te", "2e", 0.4292, 0.25, 0.8507], ["O", "2e", 0.8456, 0.25, 0.8875], ["O", "4f", 0.3224, 0.0124, 0.6721]], "relaxed_in": "r²SCAN", "starting_structure": "a measured one from the Crystallography Open Database"}, "ground_state": {"method": "r²SCAN", "program": "dft", "energy_above_hull_meV_per_atom": 0, "magnetic_order": "none"}, "notes_on_the_results": {"notes": ["Without the coupling, neither edge is a threefold level that lies clear of the other bands, so no split-off energy is given."]}, "run_times": {"this_property": ["r²SCAN+SOC single point with band energies (10 atoms, 48 k-points, with a search for the band edges): 98 s on 16 vCPUs (AMD EPYC)."]}}